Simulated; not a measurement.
{"formula": "YFeCoGe2", "space_group": "I-4m2", "property": "relaxed structure and formation energy", "method": {"name": "r²SCAN", "program": "dft", "known_error": "On magnetic metals in our tests, it missed measured formation enthalpies by 0.08 eV per atom and volumes by 2% on average. Its competing phases and elements may have used any of our builds. Put on one zero, their energies agreed within 0.13 meV per atom in nine of ten, but about one magnetic run in fifty ended in another state."}, "notes": ["The hull is built from a list of measured and predicted phases of these elements, in the same method. Most of those were relaxed by a learned potential and then loosely by DFT, which in a few left the potential's cell as it was.", "In our tests the cohesive energies of 22 transition metals missed by 0.4 eV per atom on average, and a compound carries its elements' errors in proportion.", "The states at the Fermi level are averaged over about 0.1 eV.", "Our list of phases has no other structure of this formula, so none was compared.", "r²SCAN puts the magnetic metals Cr, Fe and Co too low in energy beside many of their compounds, so one that has been made can seem unstable, most of all where that element is among its competing phases. In our tests, the formation energies of CoSb, Co₂P, Zr₂Co, HfCo₂, FeGe, FeSi and Cr₃Si lay about 0.1 to 0.2 eV per atom above measured ones, but those of Pt's alloys with Cr or Fe (CrPt₃, FePt, FePt₃ and Fe₃Pt) lay about as far below.", "r²SCAN can give a metal moments that are too large, or that the real one lacks, and can choose the wrong order."], "caution": "Some of these results are doubtful; see the notes after them.", "structure": {"cell": {"a": 3.98, "c": 10.309}, "sites": [["Y", "2a", 0, 0, 0], ["Fe", "2c", 0, 0.5, 0.25], ["Co", "2d", 0, 0.5, 0.75], ["Ge", "4e", 0, 0, 0.3769]], "relaxed_in": "r²SCAN", "before_relaxation": {"source": "a calculated one from the Open Quantum Materials Database", "space_group": "I-4m2", "cell": {"a": 4, "c": 9.983}, "sites": [["Y", "2a", 0, 0, 0], ["Fe", "2c", 0, 0.5, 0.25], ["Co", "2d", 0, 0.5, 0.75], ["Ge", "4e", 0, 0, 0.3694]]}}, "values": {"formation_energy_eV_per_atom": -0.478, "energy_above_hull_meV_per_atom": 43, "cohesive_energy_eV_per_atom": 4.73, "band_gap_eV": 0.0, "states_at_fermi_level_per_eV_per_atom": 0.31, "unenhanced_sommerfeld_coefficient_mJ_per_K2_per_mol_of_atoms": 0.72, "density_g_per_cm3": 7.1, "volume_Å3_per_atom": 16.33, "magnetic_order": "antiferromagnetic", "kind_of_order_is_decided_in_this_method": null, "net_moment_μB_per_formula_unit": 0.0, "dimensions_of_bonding": 3, "is_polar": false, "nearest_neighbours_Å": {"Co–Ge": 2.38, "Fe–Ge": 2.38, "Y–Ge": 3.09}, "neighbours": {"Y": "8 Ge at 3.09 Å, 4 Fe at 3.26 Å and 4 Co at 3.26 Å", "Fe": "4 Ge at 2.38 Å, 4 Co at 2.81 Å and 4 Y at 3.26 Å", "Co": "4 Ge at 2.38 Å, 4 Fe at 2.81 Å and 4 Y at 3.26 Å", "Ge": "2 Fe at 2.38 Å, 2 Co at 2.38 Å, 1 Ge at 2.54 Å and 4 Y at 3.09 Å"}, "shortest_distances_of_other_pairs_Å": {"Y–Y": 3.98, "Fe–Fe": 3.98, "Co–Co": 3.98}, "lowest_mixture_of_other_formulas": [{"formula": "Y3CoGe6", "space_group": "Cmcm", "share_of_atoms": 0.627, "formation_energy_eV_per_atom": -0.683, "structure_is_from": "our own calculations"}, {"formula": "Fe9Co7", "space_group": "Pm-3m", "share_of_atoms": 0.314, "formation_energy_eV_per_atom": -0.205, "structure_is_from": "the Materials Project"}, {"formula": "YFe2Ge2", "space_group": "I4/mmm", "share_of_atoms": 0.059, "formation_energy_eV_per_atom": -0.473, "structure_is_from": "the Materials Project"}], "energy_above_that_mixture_meV_per_atom": 43}, "notes_on_the_results": {"notes": ["A learned potential took the first steps in at least one of the crystal's relaxations, and DFT finished the one that gave this structure. The crystal may be unstable against a distortion of lower symmetry.", "The formation energy is relative to hcp Y (ferromagnetic in r²SCAN, unlike the real metal; the moments lower that metal by about 40 meV per Y atom), ferromagnetic bcc Fe, ferromagnetic fcc Co (lower in r²SCAN than its usual form) and diamond Ge.", "The relaxed crystal is itself among the listed phases, one from OQMD.", "In its magnetic order, a distortion strains the crystal by up to 1.0%, which is averaged out in the structure that is given.", "The search for the ground state also went on from the structure and moments of another calculation of this crystal, which had ended lower than its usual starts, and whose times aren't counted here. That calculation began from its own structure, in space group I-4m2, which may have been a measured one.", "Another kind of magnetic order may lie about as low."]}, "run_times": {"relaxation_and_ground_state": ["The learned potential PET-OMat, first guess at the structure, which DFT may not use (5 atoms): 10 s on 4 vCPUs (AMD EPYC).", "r²SCAN single point, 13 runs: from 5 s (5 atoms, 400 k-points, light settings) to 47 s (20 atoms, 98 k-points, spin-polarised, light settings) on 4 vCPUs (AMD EPYC), summing to 4.2 min.", "r²SCAN single point, 5 runs (spin-polarised): from 19 s (10 atoms, 288 k-points, light settings) to 22 s (10 atoms, 560 k-points) on 16 vCPUs (AMD EPYC), summing to 1.7 min.", "r²SCAN relaxation, 6 runs (5 atoms, 512 k-points): from 11 s (2 steps) to 41 s (spin-polarised, 9 steps) on 4 vCPUs (AMD EPYC), summing to 2.4 min.", "r²SCAN relaxation, 3 runs (10 atoms, 256 k-points, spin-polarised, 6 steps): 20 to 30 s each on 16 vCPUs (AMD EPYC), summing to 72 s.", "r²SCAN single point, 5 runs (spin-polarised): from 47 s (5 atoms, 1,200 k-points) to 2.9 min (10 atoms, 600 k-points) on 4 vCPUs (Intel Xeon), summing to 8.5 min.", "r²SCAN relaxation, 2 runs (10 atoms, 240 k-points, spin-polarised): 89 s (6 steps) and 93 s (3 steps) on 4 vCPUs (Intel Xeon).", "r²SCAN single point with band energies (10 atoms, 560 k-points, bands at 254 k-points, spin-polarised): 5.3 min on 4 vCPUs (Intel Xeon).", "Together these used 2.3 vCPU-hours."]}}